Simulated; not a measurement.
{"formula": "Al2O3", "space_group": "Pna2_1", "property": "point defect", "of": {"defect": "F on O's site", "site": ["O", "4a", 0.0204, 0.8243, 0.1288]}, "method": {"name": "r²SCAN supercell at one k-point, searched from several starting structures in PBEsol, corrected for its size, and set against HSE06's band edges", "program": "VASP 6.6.1, with our DFT code for the band edges and the permittivity, and pydefect 0.10.1 for the correction", "known_error": "Twenty donors' levels were 0.15 eV from measured ones on average, but the seven deeper than 0.1 eV were 0.4 off and the worst 1.4; formation energies were 0.5 eV off for Schottky and Frenkel pairs, nearly all in halides, and a like calculation of neutral oxygen vacancies was 0.8 eV off."}, "notes": ["The remaining notes are on the crystal's structure and ground state.", "A real form can lie above another if it is made at high pressure or temperature. DFT can also misrank two forms, as r²SCAN puts rutile above anatase, and hcp Co above bcc.", "The gap in r²SCAN is typically 20 to 30% too narrow, by our tests."], "caution": "Some of these results are doubtful; see the notes after them.", "structure": {"cell": {"a": 4.837, "b": 8.312, "c": 8.937}, "sites": [["Al", "4a", 0.1732, 0.0305, 0], ["Al", "4a", 0.1837, 0.66, 0.0098], ["Al", "4a", 0.1861, 0.346, 0.7881], ["Al", "4a", 0.177, 0.3476, 0.2007], ["O", "4a", 0.0204, 0.8243, 0.1288], ["O", "4a", 0.0216, 0.4881, 0.6353], ["O", "4a", 0.0186, 0.1685, 0.1411], ["O", "4a", 0.1567, 0.6686, 0.3742], ["O", "4a", 0.157, 0.999, 0.4054], ["O", "4a", 0.1567, 0.3388, 0.3997]], "relaxed_in": "r²SCAN", "starting_structure": "a measured one from the Crystallography Open Database"}, "values": {"host_band_gap_eV": 7.0, "stable_charges": [1, -1], "further_charges_may_be_stable": true, "transition_levels": [{"charges": "+1/-1", "above_valence_band_eV": 6.58, "below_conduction_band_eV": 0.42}], "formation_energy_with_fermi_level_at_valence_band_top_eV": {"+1": -3.58, "-1": 9.57}, "formation_energy_with_fermi_level_in_mid_gap_eV": -0.08, "growth_for_these_energies": {"favours_the_defect": "most", "chemical_potentials_from_elements_at_0_K_eV": {"F": -5.16, "O": -5.47}, "in_equilibrium_with": ["elemental Al", "solid AlF₃ from the Materials Project"]}}, "ground_state": {"method": "r²SCAN", "program": "our DFT code", "energy_above_hull_meV_per_atom": 25, "magnetic_order": "none"}, "notes_on_the_results": {"notes": ["Charges from +1 to −1 were calculated, in a supercell of 80 atoms whose images lie 9.6 Å apart. There, at one mean-value k-point, away from Γ, VASP relaxed twelve defect structures with PBEsol, and then, with r²SCAN, the best at each charge that the defect held. A relaxation stops, often at its first step in the second functional, once it is predicted to gain under 4 meV more in the first or 8 meV in the second, and that gain is counted. One that runs out of steps may have up to 50 meV left. The size correction (after Kumagai and Oba) uses a static permittivity of 11.0 to 11.5 by axis. Of three sites it is on the one that is lowest at a charge of +1, by 0.36 and 0.50 eV in PBEsol. Its other charges were started only there, and on another site its levels may differ. Of the six sites that O has, only three were calculated.", "Aligned by the mean electrostatic potential, HSE06's valence-band top lies 0.92 eV below r²SCAN's, and its conduction-band bottom 0.08 eV above r²SCAN's, whose gap is 6.00 eV with the supercell's settings. Unless it is said below, a deep level stays put while those edges move, so its depth changes by that edge's shift.", "The level (+1/−1) is where those two charges cross, but the charge 0 may be stable between them, since the search for a trapped electron found only one that has at most a quarter of its orbital on any one atom, and whose depth this method can't give. Such a carrier can still be a small polaron that one atom shares with its neighbours. By r²SCAN or r²SCAN+rVV10, with the self-interaction taken out, most that we examined had over two thirds of their orbital on seven atoms. The charge of −1 may not be stable at all, since the state at a charge of 0 may lie lower.", "At a charge of +1, it has 5 Al at 2.02 to 2.33 Å, where O had 5 Al at 1.90 to 2.24 Å. At a charge of −1, it has 3 Al at 1.86 to 2.16 Å and 1 O at 2.19 Å, where O had 5 Al at 1.90 to 2.24 Å (of which 3 Al are now 2.33 to 3.10 Å away), and lies 1.3 Å off the site.", "These further numbers aren't settled. A state at a charge of 0 isn't counted, since a carrier might trap itself more deeply. If it is counted, then by r²SCAN's own states, at +1, 0 and −1, (+1/0) lies 0.14 eV inside the conduction band. At a charge of 0 the search for a trapped electron found one that is bound by 0.63 eV, but only 20% of it lies on its leading atom. The distortion that traps the electron costs 2.86 eV, so that its light would peak at 3.51 eV.", "F₂ and O₂ are taken as no richer than at 1000 K and 1 bar, and all else is at 0 K. With the Fermi level less than 3.58 eV above the valence-band top its energy is below zero, so it would form until it had pushed the Fermi level back.", "Only the nearest neighbours are listed, so longer bonds may be left out. HSE06 often makes so wide a gap too narrow, by a few tenths of an eV or, in the widest, by over 2 eV, so levels may lie further from one edge or both than is given, and one just inside the true gap may be missed. The edges' error also passes into the formation energies of charged states, and of those with a shallow or localised carrier.", "The remaining notes are on the crystal's structure and ground state.", "The crystal lies 25 meV per atom above another structure of this formula, a measured one (COD 2300448) in space group R-3c."]}, "run_times": {"this_property": ["Our DFT code, r²SCAN single point (40 atoms, 24 k-points): 17 s on 4 vCPUs (AMD EPYC).", "Our DFT code, HSE06 single point (40 atoms, 16 k-points): 67 s on 16 vCPUs (AMD EPYC).", "Our DFT code, r²SCAN single point with band energies (40 atoms, 54 k-points, bands at 4 k-points): 10 s on 16 vCPUs (AMD EPYC).", "Our DFT code, r²SCAN DFPT Γ-point phonons, permittivity and Born charges with their ground state (40 atoms, 24 k-points, further k-points of its own for the field's response): 94 s on 16 vCPUs (AMD EPYC).", "pydefect, finite-size charge corrections, 18 runs: 1 to 2 s each on 4 vCPUs (Intel Xeon), summing to 35 s.", "Its runs, timed or not, include those on the perfect crystal, and any on an element, but not those behind its hull of competing phases."]}}